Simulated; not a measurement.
{"formula": "AlNbCl8", "space_group": "Cmcm", "property": "orbital make-up of the electronic states", "method": {"name": "r²SCAN+rVV10, with Löwdin's projections of the states", "program": "our DFT code", "known_error": "In our tests on 61 crystals, our DFT code and VASP agreed within 0.05 eV on a centre and 1 point on a share nine times in ten, but another choice of orbitals often changes a share by 10 to 60% of itself, and typically moves a centre by 0.1 eV, or by 0.3 for an early metal's d and 0.7 for a metal's p."}, "notes": ["Our DFT code projects the states on free atoms' orbitals, made orthogonal by Löwdin's method, and our own script averages over energy, so counts and shares are approximate.", "A shell's centre is the mean energy of the middle 80% of its filled states, over all its element's atoms, and its marks are the means around their 10% and 90% points. Its count includes its share of the bonds, so a formally empty shell has one too.", "Energies are from the valence-band top, and states are counted down to −17 eV. A shell may have gaps between its marks, so its centre is a mean and needn't be a level. Weight in a distant band can pull a mark far out, and the centre too.", "The shares of the highest filled and the lowest empty state are means over any states that are degenerate with them. Those within 0.3 eV can differ, since a flatter band nearby can outweigh that state.", "The rest of the states lies in shells that aren't named, such as most elements' outer s, or in no orbital, as between the atoms. Most metals' empty p shells aren't projected on, so their neighbours' counts and shares take in part of that weight.", "The remaining notes are on the crystal's structure and ground state.", "In a crystal of molecules, the gap in r²SCAN+rVV10 was typically 35 to 45% narrower than by G₀W₀ in our tests."], "values": {"filled_shells": {"Al 3p": {"electrons_per_atom": 1.5, "centre_eV": null, "lower_mark_eV": null, "upper_mark_eV": -1.4}, "Nb 4d": {"electrons_per_atom": 3.5, "centre_eV": null, "lower_mark_eV": null, "upper_mark_eV": -2.1}, "Cl 3p": {"electrons_per_atom": 5.3, "centre_eV": -1.81, "lower_mark_eV": -3.7, "upper_mark_eV": -0.4}}, "shares_within_0.3_eV_of_the_valence_band_top_percent": {"Cl 3p": 99, "the rest": 1}, "shares_within_0.3_eV_of_the_conduction_band_bottom_percent": {"Nb 4d": 67, "Cl 3p": 30, "the rest": 4}, "shares_of_the_highest_filled_state_percent": {"Cl 3p": 99}, "shares_of_the_lowest_empty_state_percent": {"Nb 4d": 68, "Cl 3p": 28, "the rest": 4}}, "structure": {"cell": {"a": 7.674, "b": 17.069, "c": 8.124}, "sites": [["Al", "4c", 0, 0.1853, 0.25], ["Nb", "4c", 0, 0.3922, 0.25], ["Cl", "8f", 0, 0.119, 0.0326], ["Cl", "8f", 0, 0.3699, 0.5303], ["Cl", "8g", 0.216, 0.2708, 0.25], ["Cl", "8g", 0.2266, 0.4748, 0.25]], "relaxed_in": "r²SCAN+rVV10", "starting_structure": "a calculated one from the Materials Project"}, "ground_state": {"method": "r²SCAN+rVV10", "program": "our DFT code", "energy_above_hull_meV_per_atom": 20, "magnetic_order": "none"}, "notes_on_the_results": {"notes": ["Part of Al 3p lies far down, among the s bands, which pull its lower mark down to −14.5 eV, and can pull its centre too, which comes out at −7.39 eV, so neither is given as a value.", "Part of Nb 4d lies far down, among the s bands, which pull its lower mark down to −11.0 eV, and can pull its centre too, which comes out at −3.71 eV, so neither is given as a value."]}, "run_times": {"this_property": ["Our DFT code, r²SCAN+rVV10 single point with density of states (20 atoms, 48 k-points, 448-point k-mesh for the density of states): 19 s on 16 vCPUs (AMD EPYC)."]}}